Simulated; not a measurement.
{"fragment": "Al(C2H5)3", "formula": "AlC6H15", "face": "NiAl(110)", "about": "Part of a network of reactions for the thermal atomic layer deposition of NiAl on itself. The slab was cut from the crystal at rev-vdW-DF2's lattice (a = 2.881 Å), and is 6.2 Å thick, with its lowest 50% of atoms held and Al and Ni outermost. In rev-vdW-DF2 it had the lowest surface energy of 8 endings of 5 low-index faces that aren't polar, each in its smallest cell, at chemical potentials midway between those of the film's equilibria with its two neighbouring solids. In rev-vdW-DF2's tests of this slab with Cl, CO and an adatom, a finer k-mesh than the energies' moved an energy of adsorption by up to 0.02 eV (1.2%), a wider cell (where the site was the same) by 0.01 eV (1.1%), and more held layers by 0.04 eV (2.9%), where the percentages are of those energies' mean size.", "method": "Plane-wave PAW DFT. rev-vdW-DF2 made the structures and vibrations, from starts that learned potentials proposed, and r²SCAN+rVV10, optB88-vdW and RPBE are single points on those structures. optB88-vdW is close kin to rev-vdW-DF2, so their agreement shows little, and RPBE has no dispersion, so it binds large fragments too weakly. A star marks what is adsorbed. Each fragment is alone in its cell on a clean face, where a film that grows is crowded and rough. Energies are electronic, with no zero-point energy unless they say so. The slab is Al32Ni32, with its lowest 32 atoms held, in a cell of 0.94 nm² by 25 Å, with a dipole correction. Its k-mesh is 2×2 shifted for structures and 3×3 for energies, which are extrapolated from a Gaussian smearing of 0.2 eV. Each energy had a search for lower electronic states. rev-vdW-DF2's also tested for a magnet, and the other methods have spin only where it found one. Free molecules and solids were relaxed in rev-vdW-DF2 too, in cells and meshes of their own, and each method has one cutoff for them and the slab. Atoms count as bonded within 1.22 times the sum of their covalent radii plus 0.1 Å, and hollows of different stacking aren't told apart. Wavenumbers are with the slab held still, so by the reduced mass the stretch of a bond to one of its atoms is too low, by up to about half where that atom is much the lighter.", "search": "The learned potential PET-MAD relaxed 112 starts, which were made by bringing the free molecule down onto the face, and as that could put its centre on the slab, 72 more that were docked. It then tried 96 changes to the lowest. Another learned potential relaxed 144 more starts. DFT relaxed 5 of the proposed structures.", "known_errors": ["Against 9 binding energies of H, O and small molecules on Ru, Rh and Ir, derived from measurements, the mean absolute error was 0.33 eV (29% of the mean size) in rev-vdW-DF2, 0.49 (43%) in r²SCAN+rVV10, 0.33 (29%) in optB88-vdW and 0.29 (25%) in RPBE. In rev-vdW-DF2, all of them were too strong. RPBE's error is mostly that of NH₃ and two alkanes, which it binds too weakly or not at all. In rev-vdW-DF2, 7 differences between them of over 0.2 eV (0.61 on average) were 25% off, and 100% had the right sign. So rev-vdW-DF2 missed our pass mark (0.2 eV and 25%, with differences under 50% off and 85% right in sign). Trends between faces are barely tested. No measured case had a halogen, a precursor or a large ligand, or was on Mo or a compound.", "In all 26 whole reactions that were checked against tabulated enthalpies (of metal halides, carbonyls and RuO₄), all four methods put the way from the gaseous precursor to the film too far uphill, by a mean 1.6 to 1.9 eV a molecule (47% to 57% of the mean size). Their spread doesn't show this error, and how it's shared among the steps is unknown.", "A random 75 early fragments were searched again, about three times as hard and from another seed. In rev-vdW-DF2 that found a state over 0.1 eV lower (3% of a mean formation energy) in 6 of them, by at most 0.8 eV. The larger ones among them had had about 50 to 65 starts on PET-MAD, where later ones have 112."], "adsorption_energy_eV": {"reaction": "Al(C2H5)3(g) → Al(C2H5)3*", "rev-vdW-DF2": -1.2, "r²SCAN+rVV10": -1.37, "optB88-vdW": -1.25, "RPBE": 0.16, "range": "1.53 eV, 154% of their mean size (0.17 eV without RPBE)", "signs": "differ, but only by RPBE's"}, "formation_energy_eV": {"reaction": "Al(solid) + 6 CH4(g) → Al(C2H5)3* + 4.5 H2(g)", "rev-vdW-DF2": 3.21, "r²SCAN+rVV10": 3.51, "optB88-vdW": 2.95, "RPBE": 5.12, "range": "2.17 eV, 59% of their mean size (0.56 eV without RPBE)", "signs": "agree"}, "desorption": {"about": "Whole, by detailed balance with an ideal gas, assuming that every collision sticks with no barrier, on 15 sites a nm². It may react sooner. The adsorbate's atoms vibrate harmonically on a rigid slab, with imaginary modes and those under 50 cm⁻¹ raised to that, which understates the entropy of what is loosely bound.", "°C": [200, 300, 400], "rev-vdW-DF2_zero_point_change_on_adsorbing_eV": 0.01, "free_energy_of_adsorption_at_10_Pa_eV": {"rev-vdW-DF2": [0.24, 0.53, 0.82], "r²SCAN+rVV10": [0.06, 0.35, 0.64], "optB88-vdW": [0.18, 0.48, 0.76]}, "log10_rate_constant_per_s": {"rev-vdW-DF2": [6.4, 8.5, 9.9], "r²SCAN+rVV10": [4.5, 6.9, 8.6], "optB88-vdW": [5.8, 8.0, 9.5], "range": [1.9, 1.6, 1.3]}, "unbound_at_this_structure_or_too_weakly_bound_for_a_rate_in": ["RPBE"]}, "in_rev-vdW-DF2": {"bonded": "Al to 2 Al and 2 Ni; C to 1 Al", "bonds_to_the_slab_Å": {"Al1–Ni(s)": [2.59, 2.77], "Al1–Al(s)": [2.72, 3.1], "C16–Al(s)": [2.2]}, "own_bonds_Å": {"Al1–C2": 2.02, "C2–C5": 1.54, "Al1–C9": 2.01, "C9–C12": 1.53, "Al1–C16": 2.26, "C16–C19": 1.53}, "bader_charge_e": -0.19, "bader_charges_e": {"Al1": 2.02, "C2": -0.63, "C5": 0.03, "C9": -0.61, "C12": 0.03, "C16": -0.8, "C19": 0.02}, "work_function_eV": {"clean": 4.89, "with_it": 4.57}, "d_band_centre_of_the_bonded_atoms_when_clean_eV": -1.53, "largest_move_of_a_slab_atom_Å": 0.32, "wavenumbers_cm-1": "21 58 63 71 95 102 113 124 134 145 154 180 203 206 231 238 273 310 362 500 502 562 582 621 875 883 898 924 931 943 964 981 983 1141 1144 1163 1181 1206 1211 1354 1356 1360 1379 1388 1392 1423 1425 1437 1441 1442 1452 2855 2879 2881 2885 2887 2902 2915 2937 2939 2954 2957 2962 2975 2988 2997", "poses_and_their_eV_above_it_on_the_structures_mesh": [["Al to 2 Al and 2 Ni; C to 1 Al", 0.0], ["Al to 2 Al and 2 Ni; C to 1 Ni", 0.13]], "structure_Å": "Al1 0.00 0.00 2.15; C2 1.62 0.77 3.07; H3 2.46 0.07 2.88; H4 1.93 1.73 2.63; C5 1.43 0.93 4.59; H6 0.65 1.66 4.83; H7 1.14 -0.02 5.07; H8 2.35 1.28 5.09; C9 -0.70 -1.55 3.23; H10 -1.60 -2.01 2.78; H11 -1.03 -1.08 4.18; C12 0.35 -2.62 3.53; H13 0.67 -3.15 2.62; H14 1.26 -2.19 3.98; H15 -0.03 -3.39 4.23; C16 -1.65 1.51 2.50; H17 -1.70 2.60 2.30; H18 -0.89 1.50 3.32; C19 -2.99 1.01 3.06; H20 -3.02 -0.08 3.16; H21 -3.19 1.44 4.06; H22 -3.82 1.30 2.40; Al(s) -1.53 1.29 0.32; Al(s) 1.89 -1.13 -0.03; Ni(s) 0.98 1.19 -0.16; Ni(s) -0.59 -1.04 -0.15"}, "run_times": ["a search for a fragment's poses with the learned potential PET-MAD (86 atoms): 946 s on 16 vCPUs (AMD EPYC).", "relaxations with a learned potential, and not DFT (86 atoms): 49 s on one shared H100.", "rev-vdW-DF2 relaxation of a slab, 6 runs (64 to 86 atoms): 23 to 293 s each on 16 vCPUs (AMD EPYC).", "rev-vdW-DF2 single point on a slab, with a search for lower electronic states, 3 runs (64 to 86 atoms): 12 to 166 s each on 16 vCPUs (AMD EPYC).", "r²SCAN+rVV10 single point on a slab, with a search for lower electronic states, 2 runs (64 to 86 atoms): 68 to 118 s each on 16 vCPUs (AMD EPYC).", "optB88-vdW single point on a slab, with a search for lower electronic states, 2 runs (64 to 86 atoms): 25 to 42 s each on 16 vCPUs (AMD EPYC).", "RPBE single point on a slab, with a search for lower electronic states, 2 runs (64 to 86 atoms): 17 to 30 s each on 16 vCPUs (AMD EPYC).", "rev-vdW-DF2 force constants of an adsorbate by finite differences in the DFT code, 4 runs (86 atoms): 341 to 435 s each on 16 vCPUs (AMD EPYC)."]}